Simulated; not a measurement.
{"formula": "URhAl", "space_group": "P-62m", "property": "plasma frequency and Fermi velocity", "method": {"name": "r²SCAN", "program": "The DFT code and BoltzTraP2 26.3.1", "known_error": "In our tests on 28 metals, its plasma frequencies missed the measured ones by 13% in the median and were mostly too high, most of all in the magnets Fe and FeSn, at 1.7 and 2.6 times the measured."}, "notes": ["BoltzTraP2 interpolated the bands from 754 irreducible k-points. The sums over the Fermi surface are at 300 K, without spin–orbit coupling, averaged over magnetic domains. The plasma frequency is Drude's, unscreened. All electrons are taken to have one mean free path λ, which isn't calculated. Correlations that make electrons heavier are left out.", "In reality an actinide's 5f bands are much changed by spin–orbit coupling and by correlation, which are left out, so these figures are only a rough guide wherever those bands reach the Fermi level.", "These are the figures of the magnetic order that is given, and can change much with that order.", "The remaining notes are on the crystal's structure and ground state.", "A partly filled 5f shell has several states in r²SCAN, and a calculation can end in one that is up to 0.1 eV per atom above the lowest, with another gap and another ranking of the magnetic orders. In our tests, r²SCAN's volumes for metals with moments on uranium ran from 4% too small to 7% too large.", "DFT can miss strong correlation in the 5f bands of uranium, so the real states at the Fermi level may be quite different.", "r²SCAN can give a metal moments that are too large, or that the real one lacks, and can choose the wrong order."], "caution": "The crystal's structure or ground state is in some doubt; see the notes after the results.", "values": {"plasma_frequency_eV": 1.3, "rms_fermi_velocity_1e5_m_per_s": 1.19, "resistivity_times_mean_free_path_1e-16_ohm_m2": 40.1, "lowest_plasma_frequency_eV": 1.1, "highest_plasma_frequency_eV": 1.38, "resistivity_times_mean_free_path_along_best_axis_1e-16_ohm_m2": 37.1, "resistivity_times_mean_free_path_along_worst_axis_1e-16_ohm_m2": 47.9}, "structure": {"cell": {"a": 6.919, "c": 4.102}, "sites": [["U", "3f", 0.4237, 0, 0], ["Rh", "1a", 0, 0, 0], ["Rh", "2d", "1/3", "2/3", 0.5], ["Al", "3g", 0.7676, 0, 0.5]], "relaxed_in": "r²SCAN", "starting_structure": "a measured one from the Crystallography Open Database"}, "ground_state": {"method": "r²SCAN", "program": "dft", "energy_above_hull_meV_per_atom": 85, "magnetic_order": "antiferromagnetic"}, "notes_on_the_results": {"notes": ["The plasma frequency is 1.38 eV in the ab plane and 1.10 along c, with a root mean square of 1.30. On their own k-mesh, these sums have 0.85 states per eV and atom at the Fermi level.", "The resistivity times λ is 37.1 × 10⁻¹⁶ Ω m² in the ab plane and 47.9 along c, with a harmonic mean of 40.1.", "The remaining notes are on the crystal's structure and ground state.", "The ground state's moments on uranium are the spins alone, without the orbital moments that spin–orbit coupling brings. The real moments on uranium, and their order, may be quite different, and in many such metals they vanish.", "In its magnetic order, a distortion strains the crystal by up to 0.3% and shifts atoms by up to 0.02 Å, which is averaged out in the structure that is given."]}, "run_times": {"this_property": ["r²SCAN single point with band energies, 8 runs (18 atoms, 384 k-points, spin-polarised): from 3.1 min (bands at 51 k-points) to 6.3 min (bands at 320 k-points) on 16 vCPUs (AMD EPYC), summing to 41 min.", "BoltzTraP2, band interpolation and Boltzmann transport, 4 runs (18 atoms, 26 bands): from 6 s (283 irreducible k-points) to 10 s (754 irreducible k-points) on 4 vCPUs (Intel Xeon), summing to 31 s.", "Together these used 11 vCPU-hours."]}}